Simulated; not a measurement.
{"formula": "FeRh2Se4", "space_group": "C2/m", "property": "quasiparticle band gap", "method": {"name": "G₀W₀ from HSE06, without phonons or spin–orbit coupling, but for the values that name the coupling", "program": "VASP 6.6.1", "known_error": "In our tests on 15 magnetic insulators of 3d metals, G₀W₀ from HSE06 was within 0.45 eV of the measured gap, mostly an optical one, in five of divalent manganese, and 0.8 to 1.8 eV too wide in the others, but in one more, which r²SCAN leaves nearly without a gap, it was 1.1 eV too narrow."}, "notes": ["Whether the gap is direct is judged in the zone of the magnetic cell, which is twice as large as the crystal's primitive cell and folds its bands.", "HSE06 can open a false gap in a magnetic chalcogenide, pnictide or intermetallic compound of V, Cr, Fe, Co or Ni that is really a metal, or make a real gap far too wide: in one of our tests three times the measured one.", "VASP gives the quasiparticle levels, in the ground state's magnetic order, and our own scripts extrapolate them in k-points and basis and interpolate them between k-points.", "The remaining notes are on the crystal's structure and ground state.", "A non-collinear magnetic order, of which none was calculated, may be lower.", "r²SCAN's large moments can open a gap in a chalcogenide or pnictide of Fe, Co or Ni that is really a metal, as FeSe is, though a real gap may also be over twice as wide.", "r²SCAN can choose the wrong magnetic order, or give one to a crystal that really has none."], "values": {"band_gap_eV": 0.82, "gap_type": "indirect, but nearly direct", "least_direct_gap_eV": 0.99, "numerical_error_eV": 0.28, "band_gap_with_spin_orbit_eV": 0.79, "band_gap_in_HSE06_eV": 0.51, "quasiparticle_weight_at_valence_top": 0.77, "quasiparticle_weight_at_conduction_bottom": 0.75}, "structure": {"cell": {"a": 12.927, "b": 3.718, "c": 6.471, "beta": 120.75}, "sites": [["Fe", "2a", 0, 0, 0], ["Rh", "4i", 0.2559, 0, 0.2649], ["Se", "4i", 0.1328, 0, 0.4598], ["Se", "4i", 0.3676, 0, 0.0354]], "relaxed_in": "r²SCAN", "starting_structure": "a calculated one from the Materials Project"}, "ground_state": {"method": "r²SCAN", "program": "our DFT code", "energy_above_hull_meV_per_atom": 41, "band_gap_eV": 0.07, "magnetic_order": "antiferromagnetic"}, "notes_on_the_results": {"notes": ["By their charge within the atoms' spheres, at the nearest k-points that were calculated, the states at the top are 65% Se p, and those at the bottom 49% Rh d, 10% Se p and 10% Se s. In these runs HSE06's own gap is 0.51 eV, and these two states lie 0.41 eV apart in it. The electrons' permittivity ε∞, in the RPA on HSE06's orbitals, is 14.9 on the finest mesh, and 12.8 on the one before. The quasiparticles' weights Z are 0.77 at the top and 0.75 at the bottom.", "Convergence: meshes of 4 and 16 k-points, with the screening and the empty bands cut off at 100 eV, put the two edge states 0.80 eV apart. Extrapolating the mesh changes that by +0.03 eV, and extrapolating the basis by −0.02 eV. These steps are numerical, and only their sum is G₀W₀'s gap. The basis's effect was found by G₀W₀ from r²SCAN+U on a coarse mesh, in the chemical cell with parallel spins, with cutoffs of up to 400 eV, and carried to these states by a fit on their orbitals. The gap's numerical error is about ±0.28 eV, mostly from interpolating between the mesh's k-points.", "With spin–orbit coupling and the spins along c, the gap is 0.79 eV. The shifts are those of like states in self-consistent r²SCAN+U, at the edges' k-points and others near them in energy. That run has a U of 4 eV, starts from the collinear filling of the d orbitals, and tries no other."]}, "run_times": {"this_property": ["Our DFT code, r²SCAN single point with band energies (14 atoms, 150 k-points, bands at 3 k-points, spin-polarised): 15 s on 16 vCPUs (AMD EPYC).", "Our DFT code, HSE06 single point with band energies, 5 runs (14 atoms, 30 k-points, spin-polarised): from 64 s (bands at 13 k-points) to 3.9 min (bands at 17 k-points) on 16 vCPUs, summing to 8.9 min.", "Our DFT code, PBEsol+U single point, 2 runs (14 atoms, 12 k-points, spin-polarised): 5 to 7 s each on 4 vCPUs (Intel Xeon 6975P-C).", "Our DFT code, PBEsol+U search for the lowest filling of the orbitals (14 atoms, 12 k-points, spin-polarised, light settings): 3.6 min on 4 vCPUs (AMD EPYC 9R45).", "Our DFT code, HSE06 single point with band energies (14 atoms, 30 k-points, bands at 13 k-points, spin-polarised): 12 min on 16 vCPUs (Intel Xeon)."]}}